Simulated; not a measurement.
{"series": "Loss of OiPr from Nb(OiPr)Z4 as a radical, in the gas", "what_changes": "the ligand Z, which stays", "about": "These values are gathered from the members' own records, and the series may have further members that aren't given here. A pair of members is compared in the methods that have both. The methods disagree on it if two put it in opposite orders, each by more than any stated margin, and it's otherwise too close to tell if one is within that margin. Signs are counted likewise. A percentage is null where the mean size is within the margin. Agreement between methods doesn't show that they're right.", "quantities": [{"quantity": "the reaction's enthalpy at 298 K, in kJ/mol", "methods_and_checks": ["Single points, in Gaussian bases, on PBE0-D3(BJ) structures, with shared vibrational and spin–orbit terms. CCSD(T) is in a triple-zeta basis, with MP2's correction to quadruple zeta. A member may never have been made. The check that follows covers only the members that are marked as within it. On 30 measured transition metals' bond enthalpies (nearly all to F, Cl or methyl, and none of them to Zr or Hf), ωB97M-V is off by a mean of 18 kJ/mol (4.8%), and passes the marks that were set beforehand."], "members": [{"member": "NbF4(OiPr) (Z = F)", "ωB97M-V": 383.3, "PBE0-D3(BJ)": 378.0, "r²SCAN-D4": 392.1, "ωB97M(2)": 399.8, "CCSD(T)": 402.6}, {"member": "NbCl4(OiPr) (Z = Cl)", "note": "ωB97M-V's reaction energy is 28 kJ/mol below CCSD(T)'s 355 (both electronic), so the main value is unsure.", "ωB97M-V": 316.3, "PBE0-D3(BJ)": 317.3, "r²SCAN-D4": 332.2, "ωB97M(2)": 344.2, "CCSD(T)": 344.0}, {"member": "Nb(OiPr)5 (Z = OiPr, isopropoxo)", "ωB97M-V": 380.0, "PBE0-D3(BJ)": 368.4, "r²SCAN-D4": 379.5, "ωB97M(2)": 399.7}], "agreement": {"margin": 4.0, "all methods": {"on_each_member's_sign": {"agree": 3, "disagree": 0}, "on_each_pair's_order": {"agree": 2, "disagree": 0, "too_close_to_tell": 1}}, "PBE0-D3(BJ) against ωB97M-V": {"on_each_member's_sign": {"agree": 3, "disagree": 0}, "on_each_pair's_order": {"agree": 2, "disagree": 0, "too_close_to_tell": 1}, "mean_difference": -5.3, "mean_absolute_difference_as_percent_of_the_mean_size": 1.7, "mean_absolute_difference_in_changes_between_members_as_percent_of_their_mean_size": 18.8}, "r²SCAN-D4 against ωB97M-V": {"on_each_member's_sign": {"agree": 3, "disagree": 0}, "on_each_pair's_order": {"agree": 2, "disagree": 0, "too_close_to_tell": 1}, "mean_difference": 8.07, "mean_absolute_difference_as_percent_of_the_mean_size": 2.3, "mean_absolute_difference_in_changes_between_members_as_percent_of_their_mean_size": 24.5}, "ωB97M(2) against ωB97M-V": {"on_each_member's_sign": {"agree": 3, "disagree": 0}, "on_each_pair's_order": {"agree": 2, "disagree": 0, "too_close_to_tell": 1}, "mean_difference": 21.4, "mean_absolute_difference_as_percent_of_the_mean_size": 5.9, "mean_absolute_difference_in_changes_between_members_as_percent_of_their_mean_size": 17.0}, "CCSD(T) against ωB97M-V": {"on_each_member's_sign": {"agree": 2, "disagree": 0}, "on_each_pair's_order": {"agree": 1, "disagree": 0}, "mean_difference": 23.5, "mean_absolute_difference_as_percent_of_the_mean_size": 6.7, "mean_absolute_difference_in_changes_between_members_as_percent_of_their_mean_size": 12.5}}}, {"quantity": "the length of the bond that breaks, in Å", "methods_and_checks": ["Relaxed in PBE0-D3(BJ), in the DFT code. On 33 measured gas-phase bond lengths, PBE0-D3(BJ) is off by a mean of 0.009 Å (0.5%), and passes the marks that were set beforehand."], "members": [{"member": "NbF4(OiPr) (Z = F)", "PBE0-D3(BJ)": 1.802}, {"member": "NbCl4(OiPr) (Z = Cl)", "PBE0-D3(BJ)": 1.828}, {"member": "Nb(OiPr)5 (Z = OiPr, isopropoxo)", "PBE0-D3(BJ)": 1.918}]}]}